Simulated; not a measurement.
{"formula": "Y6SnSe4", "space_group": "Cmcm", "property": "orbital make-up of the electronic states", "method": {"name": "r²SCAN+rVV10, with Löwdin's projections of the states", "program": "our DFT code", "known_error": "In our tests on 61 crystals, our DFT code and VASP agreed within 0.05 eV on a centre and 1 point on a share nine times in ten, but another choice of orbitals often changes a share by 10 to 60% of itself, and typically moves a centre by 0.1 eV, or by 0.3 for an early metal's d and 0.7 for a metal's p."}, "notes": ["Our DFT code projects the states on free atoms' orbitals, made orthogonal by Löwdin's method, and our own script averages over energy, so counts and shares are approximate.", "A shell's centre is the mean energy of the middle 80% of its filled states, over all its element's atoms, and its marks are the means around their 10% and 90% points. Its count includes its share of the bonds, so a formally empty shell has one too.", "Energies are from the Fermi level, and states are counted down to −17 eV. A shell may have gaps between its marks, so its centre is a mean and needn't be a level. Weight in a distant band can pull a mark far out, and the centre too.", "Densities of states are of both spins, and are converged to about 5%, except beside narrow peaks and in dips. Those at the Fermi level are averaged over about 0.1 eV, so beside a steep edge they take in its tail.", "The rest of the states lies in shells that aren't named, such as most elements' outer s, or in no orbital, as between the atoms. Most metals' empty p shells aren't projected on, so their neighbours' counts and shares take in part of that weight.", "The d shell of Y is wide enough to take in part of the neighbours' states, so its weight in the filled states and at the Fermi level can be too high.", "These states are calculated without spin–orbit coupling, which would split Se 4p and Sn 5p."], "caution": "The crystal's structure or ground state is in some doubt; see the notes after the results.", "values": {"filled_shells": {"Y 4d": {"electrons_per_atom": 2.1, "centre_eV": -2.87, "lower_mark_eV": null, "upper_mark_eV": -0.2}, "Sn 5s": {"electrons_per_atom": 1.3, "centre_eV": -7.61, "lower_mark_eV": -8.0, "upper_mark_eV": -6.3}, "Sn 5p": {"electrons_per_atom": 3.2, "centre_eV": -2.21, "lower_mark_eV": -3.2, "upper_mark_eV": -1.1}, "Se 4p": {"electrons_per_atom": 4.6, "centre_eV": -5.04, "lower_mark_eV": -6.1, "upper_mark_eV": -4.1}}, "states_at_the_fermi_level_per_eV_per_atom": 0.58, "mean_states_per_eV_per_atom_in_ranges_from_the_fermi_level": {"−1.5 to 0 eV": 0.4, "−0.3 to 0 eV": 0.59, "0 to 0.3 eV": 0.64, "0 to 1.5 eV": 0.58}, "shares_at_the_fermi_level_percent": {"Y 4d": 84, "Se 4p": 5, "Sn 5p": 2, "the rest": 9}, "states_at_the_fermi_level_per_eV_per_atom_of_its_element": {"Y 4d": 0.89, "Sn 5s": 0.012, "Sn 5p": 0.11, "Se 4p": 0.074}}, "structure": {"cell": {"a": 4.124, "b": 13.2, "c": 20.532}, "sites": [["Y", "4a", 0, 0, 0], ["Y", "4c", 0, 0.1614, 0.25], ["Y", "8f", 0, 0.2667, 0.5959], ["Y", "8f", 0, 0.4516, 0.1639], ["Sn", "4c", 0, 0.8322, 0.25], ["Se", "8f", 0, 0.0894, 0.1229], ["Se", "8f", 0, 0.3588, 0.0369]], "relaxed_in": "r²SCAN+rVV10", "starting_structure": "a calculated one from the Alexandria database"}, "ground_state": {"method": "r²SCAN+rVV10", "program": "our DFT code", "energy_above_hull_meV_per_atom": 8, "magnetic_order": "ferromagnetic", "kind_of_order_is_decided_in_this_method": false}, "notes_on_the_results": {"notes": ["Part of Y 4d lies far down, among the s bands, which pull its lower mark down to −8.9 eV, so that isn't given as a value.", "Within 1.5 eV of the Fermi level the density of states, per eV and atom and averaged over about 0.1 eV, is highest (0.83) at the upper end of that range. Within 1.5 eV of the Fermi level it is lowest (0.12) at the lower end of that range.", "The remaining notes are on the crystal's structure and ground state.", "The magnetic order is undecided, since the lowest states are too close to rank with confidence. DFT often gives a metal weak moments that the real one lacks, so this one's may not be real."]}, "run_times": {"this_property": ["Our DFT code, r²SCAN+rVV10 single point with density of states (22 atoms, 243 k-points, 1,156-point k-mesh for the density of states, spin-polarised): 4.7 min on 16 vCPUs (AMD EPYC)."]}}